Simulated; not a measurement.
{"formula": "NaTlMnCl4", "space_group": "P2_1/m", "property": "refractive index and optical absorption", "method": {"name": "r²SCAN+U+rVV10 by independent particles, moved to HSE06's gap, without excitons, local fields, phonons or spin–orbit coupling", "program": "dft", "known_error": "We have no test on magnets, and in our tests on 54 other crystals with direct gaps over 1.2 eV, it missed the refractive index measured below the gap by 3% on average."}, "notes": ["In a magnet one shift for all transitions is crude, and those within an ion's own shell, which colour many such crystals, are missing. If p, d or f levels of Tl form a band edge, spin–orbit coupling mixes them, which can brighten a weak or forbidden transition, though not one that parity forbids, and can shrink the spread between polarisations.", "Spin–orbit coupling, which is left out, narrows the band gap by an estimated 0.31 eV, and may move the onsets by as much.", "The onsets share the error of HSE06's gap. In our tests on 44 magnetic insulators of 3d metals, HSE06 missed the measured gap, mostly an edge of absorption, by 0.7 eV on average, and was usually too wide.", "Coordinates of k are in the reciprocal axes of the conventional cell.", "The remaining notes are on the crystal's structure and ground state.", "In our tests on five chlorides and bromides, the gap in r²SCAN with a U was up to 1.5 eV too narrow.", "With spin–orbit coupling a gap in r²SCAN+U+rVV10 is usually too narrow, so it needn't be nearer the real one than the gap without.", "r²SCAN+U+rVV10 can choose the wrong magnetic order, or give one to a crystal that really has none."], "values": {"refractive_index_at_long_wavelengths": 1.8, "electronic_permittivity": 3.23, "refractive_index_at_589_nm": 1.83, "refractive_index_at_589_nm_by_polarisation": {"along b": 1.8, "at 5° from a": 1.83, "nearly perpendicular to the ab plane": 1.87}, "birefringence_at_long_wavelengths": 0.064, "birefringence_at_589_nm": 0.072, "abbe_number": 30, "onset_of_direct_absorption_at_1_per_μm_eV": 5.08, "onset_above_band_gap_eV": 0.22, "onset_of_direct_absorption_at_10_per_μm_eV": 5.4, "direct_absorption_at_589_nm_per_μm": 0, "efficiency_of_an_ideal_solar_cell_0.5_μm_thick_by_direct_absorption_percent": 0.0}, "structure": {"cell": {"a": 6.756, "b": 6.897, "c": 8.466, "beta": 107.4}, "sites": [["Na", "2e", 0.2168, 0.25, 0.0571], ["Tl", "2e", 0.236, 0.25, 0.5539], ["Mn", "2e", 0.7626, 0.25, 0.174], ["Cl", "2e", 0.5289, 0.25, 0.9068], ["Cl", "2e", 0.574, 0.25, 0.3661], ["Cl", "4f", -0.0071, 0.4942, 0.7813]], "relaxed_in": "r²SCAN+U+rVV10 (U = 1.7 eV on Mn)", "starting_structure": "a calculated one from the Alexandria database"}, "ground_state": {"method": "r²SCAN+U+rVV10", "program": "dft", "energy_above_hull_meV_per_atom": 85, "magnetic_order": "antiferromagnetic"}, "notes_on_the_results": {"notes": ["Every transition is moved up by 0.70 eV, which makes the least direct gap 5.05 eV, as in HSE06. The band gap in HSE06 is 4.86 eV, and without phonons nothing is absorbed between the two.", "The transition across r²SCAN+U+rVV10's least direct gap, at the zone-boundary point k = (0.5, 0, 0), is weak: its Kane energy 2|p|²/m is 0.11 eV, as a mean over polarisations. The first transition at that point whose mean Kane energy is 1 eV or more lies 1.27 eV higher.", "Some polarisation reaches 1 per μm at 5.06 eV, and at 5.19 eV all of them do, a spread of 0.13 eV. The first polarisation lies perpendicular to the ab plane and the last along a, 87° apart.", "Up to 12 eV, the mean ε₂, smoothed by 0.1 eV, has a peak of 5.1 at 7.0 eV."]}, "run_times": {"this_property": ["HSE06 single point with band energies (14 atoms, 18 k-points, bands at 9 k-points, spin-polarised): 43 s on 16 vCPUs (Intel Xeon).", "r²SCAN+U+rVV10 single point with independent-particle optics (14 atoms, 120 k-points, 60-point k-mesh for the optics, 143 bands, k·p interpolation between the k-points, spin-polarised): 1.8 min on 16 vCPUs (Intel Xeon).", "r²SCAN+U+rVV10 single point with independent-particle optics (14 atoms, 120 k-points, 1 k-point for the optics, 44 empty bands, spin-polarised): 98 s on 16 vCPUs (Intel Xeon).", "Together these used 67 vCPU-minutes."]}}